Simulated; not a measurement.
{"property": "core-level binding energies and their shifts (XPS)", "surface": "bare Co(0001)", "species": "H2S (hydrogen sulfide), adsorbed whole. Its S is bonded to 2 Co of the surface.", "structure_from": "r²SCAN+rVV10 in our DFT code relaxed it, after a search with a learned potential. It's the lowest structure found in which the adsorbate stays whole, but the search also met a lower product of a reaction. In that functional it lies at -0.90 eV from the clean slab and the free adsorbate.", "series": ["Core levels after adsorption of the hydrides of Si, P, S and Cl on bare Co(0001), changing the element", "Core levels after adsorption of the hydrides of group 16 on bare Co(0001), changing the element", "Core levels after adsorption of H2S and the thiols, RSH, on bare Co(0001), changing the group R", "Core levels after adsorption of H2S on the close-packed faces of bare metals, changing the metal", "Core levels after adsorption of H2S on the metals, nitrides and oxides that meet in selective deposition, changing the surface"], "slab": "The slab was cut from the bulk crystal, with 4 atomic layers. The lowest 2 are held at the bulk's places. Here its cell has 64 Co, S and 2 H in all, on 0.84 nm², which makes 1.19 of the added species per nm².", "definition": "A binding energy is the energy that takes one electron out of that atom's core shell, with the other electrons relaxed and the nuclei held, as in the main line of an X-ray photoelectron spectrum (XPS). It counts from the Fermi level. For a shift from a gas, the clean face's work function is added. A shift is this line less the other, so that a positive one is a higher binding energy. Its initial-state part is the change in the depth of the shell's Kohn–Sham level without a hole, and its final-state part is the rest, which is negative where the hole is better screened. Satellites, multiplets and vibrations are left out.", "method": "Plane-wave PAW DFT in VASP 6.6.1, in r²SCAN, RPBE and PBEsol, all on that one structure, with a cutoff of 450 eV, real-space projectors, Gaussian smearing of 0.15 eV, a shifted 3×3 mesh, and the Coulomb kernel cut off across the vacuum. The PAW files are Co, S_GW and H. Each energy is the difference of two self-consistent total energies, with and without the hole (ΔSCF). The hole is spherical and has no spin, and the rest of the core is frozen. The runs are spin-polarised, with a free moment. The electron goes to the Fermi level. Our own classical correction, for a charge and its mirror image with the calculated dipole, takes out the repulsion of the hole's periodic images. Charges are Bader's, from critic2, and count the hole's own. They're only a rough guide to a shift, since a hole makes its atom's basin swell, and the border between two atoms of one element moves easily. So a species' gain of Bader electrons overstates what the hole draws from the slab, most of all where its atom is bonded to the surface. A bond here is a distance within about 0.4 Å of the sum of two covalent radii.", "scale": "The calculation gives only differences, so each functional is made to match one measured line of each element, which no shift depends on: S 2p3/2 at 170.2 eV in H2S gas (as given by Jolly, 1980); Co 2p3/2 at 778.06 eV from the Fermi level in CoTe₂ (as given by Shelke et al., 2025).", "known_errors": "Our lab check was on faces of metals, clean and with atoms or small molecules. r²SCAN missed 19 measured shifts of the substrate's own top atoms by 0.07 eV on average, or 20% of their mean size (RPBE by 0.06 eV and PBEsol by 0.06 eV), and by 0.1 at most, and had the right sign in 15 of the 15 of 0.2 eV or more. It missed 34 binding energies by 0.20 eV on average, or 0.05% (RPBE by 0.26 eV and PBEsol by 0.27 eV), and by 0.7 at most. In a change of those from one species or surface to another it missed by 0.29 eV, or 23% of the changes' mean size. That met our own marks. The scale of Co is set in a metallic crystal, and carries over to other materials less well. On such scales r²SCAN's binding energies of gases were off from measurements by -0.1 to +0.1 eV for Sn, -1.2 to -0.3 eV for Ti, -1.1 to -0.3 eV for Cr, +0.3 to +0.4 eV for Fe and +0.2 to +0.9 eV for Co (at most 0.3%), and no other element was tested. A distance between such a line and another element's has that error too, and shifts between like compounds should be surer. On the molecules by which we chose the PAW files, r²SCAN's shifts differed on average from those of all-electron PySCF, whose whole core relaxes, by 0.29 eV for S (6%; 6 molecules; 0.05 eV in the final-state part alone) and 0.04 eV for Co (5%; 2 molecules; 0.17 eV in the final-state part alone). In tests on Al, Cu or Ru, a line moved by 0.02 eV on average and 0.07 at most with the holes twice as far apart, at the same coverage (6 holes, in PBEsol); by 0.01 eV on average and 0.02 at most with a finer k-mesh (6 holes, in PBEsol); by 0.04 eV on average and 0.14 at most with a cutoff of 600 eV and exact projectors (6 holes, in r²SCAN). At the top of a tall species the holes' distance moved one by 0.11 eV. No thicker slab of a metal was tested. No shift of a surface species from a free molecule was checked against measurements, and such a one also has the error of the face's vacuum level. The lines are for this coverage, and include the field of the species in the other cells. In three PBEsol tests outside metals, a quarter of the coverage moved a line by 0.14 to 0.37 eV, or 14 to 27% of the species' change to the vacuum level. A line also depends on its structure: bonds 0.02 Å shorter moved one molecule's Hf 4f by 0.22 eV.", "substrate": {"about": "Its own lines are of a hole in a supercell of 36 atoms of the bulk crystal, at the slab's calculated lattice. The scales' crystals have lattices of their own, so even a pure metal's line can differ a little from the one that sets its scale.", "binding_energy_eV": {"Co 2p3/2": {"r²SCAN": 778.42, "RPBE": 778.29, "PBEsol": 778.35}}, "clean_face's_work_function_eV": {"r²SCAN": 5.01, "RPBE": 4.78, "PBEsol": 5.1}, "work_function_with_the_species_in_r²SCAN_eV": 3.93}, "lines": [{"line": "S 2p3/2", "atom": "S1", "which_is": "S in H2S, bonded to 2 H, and to 2 Co of the surface", "atoms_like_it_with_itself": 1, "bond_lengths_ang": {"H": [1.36, 1.36], "surface Co": [2.21, 2.21]}, "height_over_the_clean_face's_outermost_heavy_atom_ang": 1.9, "binding_energy_eV": {"r²SCAN": 164.02, "RPBE": 163.98, "PBEsol": 163.97}, "shifts": [{"from": "free H2S's S bonded to 2 H", "eV": {"r²SCAN": -1.17, "RPBE": -1.44, "PBEsol": -1.13}, "initial-state_part_in_r²SCAN_eV": 2.74, "final-state_part_in_r²SCAN_eV": -3.91}], "in_r²SCAN": {"bader_charge_without_and_with_the_hole_e": [-0.07, -0.29], "species'_gain_of_bader_electrons_with_the_hole": 0.8, "correction_for_the_hole's_images_already_included_eV": -0.02}}, {"line": "Co 2p3/2", "atom": "Co2", "which_is": "surface Co bonded to 9 Co, and to S of the species", "atoms_like_it_with_itself": 2, "bond_lengths_ang": {"Co": "2.43 to 2.54", "species S": [2.21]}, "height_over_the_clean_face's_outermost_heavy_atom_ang": 0.1, "doubt": "The atom has a moment, so its measured line is split by the hole's spin, and this is only about the mean of those parts.", "binding_energy_eV": {"r²SCAN": 778.32, "RPBE": 778.17, "PBEsol": 778.21}, "shifts": [{"from": "the substrate's own line", "eV": {"r²SCAN": -0.1, "RPBE": -0.12, "PBEsol": -0.14}, "initial-state_part_in_r²SCAN_eV": -0.21, "final-state_part_in_r²SCAN_eV": 0.11}], "in_r²SCAN": {"bader_charge_without_and_with_the_hole_e": [0.03, -0.05], "moment_without_and_with_the_hole_muB": [1.65, 0.42], "correction_for_the_hole's_images_already_included_eV": 0.0}}], "agreement_of_the_functionals": {"shifts_whose_sign_they_agree_on": 2, "shifts_whose_sign_they_disagree_on": 0, "their_mean_span": "0.17 eV, or 28% of the shifts' mean size"}, "clean_face's_top_atoms'_binding_energies_in_r²SCAN_eV": ["Co bonded to 9 Co, 0.0 Å deep: 778.28", "Co bonded to 12 Co, 1.9 Å deep: 778.47"], "structure": {"about": "In Å, with z along the outward normal. The atoms with lines are numbered, and the rest of the species and the slab's nearest atoms follow.", "cell_ang": [[9.853, 0.0, 0.0], [-4.927, 8.533, 0.0], [0.0, 0.0, 19.0]], "atoms": ["S1 0.00 0.00 0.00", "Co2 -1.26 -0.01 -1.82", "H 0.00 1.00 0.93", "H -0.01 -0.99 0.93", "Co 1.27 -0.01 -1.81", "Co -3.69 -0.01 -1.95", "Co 0.00 0.69 -3.81", "Co -2.47 -2.15 -1.95", "Co -2.47 2.14 -1.95", "Co -2.45 0.70 -3.85", "Co -1.24 -1.41 -3.85", "Co 0.00 -2.16 -1.97", "Co 0.01 2.18 -1.96", "Co -3.70 -1.43 -3.87", "Co -1.24 2.84 -3.88", "Co 1.24 -1.41 -3.85"]}, "run_times": ["the ground state of a slab in VASP, in PBEsol and then RPBE and then r²SCAN (67 atoms): 3,952 s on 16 vCPUs (AMD EPYC).", "a core hole of a slab in VASP, in PBEsol and then RPBE and then r²SCAN, 2 runs (67 atoms): 3,637 to 4,240 s each on 16 vCPUs (AMD EPYC, Intel Xeon)."]}